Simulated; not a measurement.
{"formula": "La4Ni2Pd", "space_group": "Cc", "property": "relaxed structure and formation energy", "method": {"name": "r²SCAN", "program": "dft", "known_error": "On alloys and other crystals with few anions or none in our tests, it missed measured formation enthalpies by 0.05 eV per atom and volumes by 1.5% on average. Its competing phases and elements may have used any of our builds. Put on one zero, their energies agreed within 0.13 meV per atom in nine of ten, but about one magnetic run in fifty ended in another state."}, "notes": ["A learned potential took the relaxation's first steps, and DFT finished it. No distortion of lower symmetry was looked for, except any that an order of spins or orbitals brings, so the crystal may be unstable against one.", "The hull is built from a list of measured and predicted phases of these elements, in the same method. Most of those were relaxed by a learned potential and then loosely by DFT, which in a few left the potential's cell as it was.", "In our tests the cohesive energies of 22 transition metals missed by 0.4 eV per atom on average, and a compound carries its elements' errors in proportion.", "The states at the Fermi level are averaged over about 0.1 eV.", "A label such as La1 counts that element's sites, in the structure's order.", "The formation energy is relative to double hcp La, ferromagnetic fcc Ni and fcc Pd (ferromagnetic in r²SCAN, unlike the real metal; the moments lower that metal by about 10 meV per Pd atom).", "Our list of phases has no other structure of this formula, so none was compared."], "values": {"formation_energy_eV_per_atom": -0.37, "energy_above_hull_meV_per_atom": 37, "cohesive_energy_eV_per_atom": 4.53, "band_gap_eV": 0.0, "states_at_fermi_level_per_eV_per_atom": 0.78, "unenhanced_sommerfeld_coefficient_mJ_per_K2_per_mol_of_atoms": 1.83, "density_g_per_cm3": 7.22, "volume_Å3_per_atom": 25.62, "magnetic_order": "none", "dimensions_of_bonding": 3, "is_polar": true, "nearest_neighbours_Å": {"La–Ni": 2.74, "La–Pd": 2.84}, "neighbours": {"La1": "4 Ni at 2.80 to 3.20 Å, 2 Pd at 2.96 and 3.29 Å and 7 La at 3.62 to 3.87 Å", "La2": "3 Ni (1 at 2.85, 1 at 2.89 and 1 at 2.92 Å), 2 Pd at 3.14 and 3.27 Å and 9 La at 3.62 to 4.05 Å", "La3": "4 Ni (3 at 2.87 to 3.06 and 1 at 3.68 Å), 2 Pd at 3.21 and 3.35 Å and 9 La at 3.62 to 4.11 Å", "La4": "3 Ni (1 at 2.74, 1 at 2.93 and 1 at 3.11 Å), 1 Pd at 2.84 Å and 9 La at 3.62 to 4.01 Å [2 more Pd at 3.81 to 3.96 Å]", "Ni1": "7 La at 2.80 to 3.11 Å", "Ni2": "7 La (6 at 2.74 to 3.20 and 1 at 3.68 Å) and 1 Pd at 2.87 Å", "Pd": "7 La at 2.84 to 3.35 Å and 1 Ni at 2.87 Å"}, "lowest_mixture_of_other_formulas": [{"formula": "LaNi", "space_group": "Cmcm", "share_of_atoms": 0.357, "formation_energy_eV_per_atom": -0.264, "structure_is_from": "the Materials Project"}, {"formula": "La7Ni3", "space_group": "P6_3mc", "share_of_atoms": 0.357, "formation_energy_eV_per_atom": -0.2, "structure_is_from": "the Materials Project"}, {"formula": "LaPd", "space_group": "Cmcm", "share_of_atoms": 0.286, "formation_energy_eV_per_atom": -0.844, "structure_is_from": "the Materials Project"}], "energy_above_that_mixture_meV_per_atom": 37}, "structure": {"cell": {"a": 8.667, "b": 14.329, "c": 7.212, "beta": 126.78}, "sites": [["La", "4a", 0, 0.0253, 0], ["La", "4a", 0.0231, 0.4662, 0.8333], ["La", "4a", 0.086, 0.2698, 0.1881], ["La", "4a", 0.2359, 0.1893, 0.8078], ["Ni", "4a", 0.272, 0.0878, 0.4544], ["Ni", "4a", 0.359, 0.3466, 0.1264], ["Pd", "4a", 0.2711, 0.3705, 0.6772]], "relaxed_in": "r²SCAN", "before_relaxation": {"source": "a calculated one from the Alexandria database", "space_group": "Cc", "cell": {"a": 8.706, "b": 14.288, "c": 7.245, "beta": 126.26}, "sites": [["La", "4a", 0, 0.0237, 0], ["La", "4a", 0.0242, 0.4655, 0.8383], ["La", "4a", 0.0956, 0.268, 0.2036], ["La", "4a", 0.2476, 0.189, 0.8241], ["Ni", "4a", 0.2749, 0.0887, 0.4632], ["Ni", "4a", 0.3642, 0.3469, 0.1329], ["Pd", "4a", 0.2595, 0.3717, 0.6658]]}}, "notes_on_the_results": {"notes": ["No lower state came from starting with parallel or opposed spins."]}, "run_times": {"relaxation_and_ground_state": ["The learned potential PET-OMat, first guess at the structure, which DFT may not use (14 atoms): 11 s on 4 vCPUs (AMD EPYC).", "r²SCAN single point, 2 runs (14 atoms): 42 s (90 k-points, light settings) and 91 s (36 k-points, spin-polarised) on 4 vCPUs (Intel Xeon).", "r²SCAN single point, 13 runs (14 atoms): from 22 s to 78 s (both of those: 90 k-points, spin-polarised, light settings) on 16 vCPUs, summing to 11 min.", "r²SCAN relaxation (14 atoms, 5×5×5 k-mesh, 7 steps): 31 s on 16 vCPUs (AMD EPYC).", "r²SCAN single point with band energies (14 atoms, 150 k-points, bands at 173 k-points): 64 s on 16 vCPUs (Intel Xeon).", "Together these used 3.4 vCPU-hours."]}}